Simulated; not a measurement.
{"subject": "Segregation of B as an interstitial to the coincidence interface of C54 TiSi2(001) with bcc Ta(110)", "series": ["Guests as interstitials at the coincidence interface of C54 TiSi2(001) with bcc Ta(110), in which the guest changes", "B as an interstitial at the interfaces of TiSi2 (C54), in which the other material or the faces that meet changes"], "method": "Plane-wave PAW r²SCAN, at a cutoff of 360 eV, with no spin–orbit coupling, zero-point energy or entropy. The periodic cell has 168 sites and one guest for every 1.18 nm² of the interface, 8.2 Å from its images. Its size is fixed, and its second interface, whose atoms are held, is 13.0 Å away across the TiSi2. The learned potential PET-MAD proposed forms at the interface from 66 starts. r²SCAN relaxed 6 of those forms, mostly the likeliest to be lowest. The perfect crystal, in a cell of 96 sites, was searched likewise. Throughout, the perfect crystal included, the guest is an added atom. It may prefer another sort of site, which isn't compared here. A guest beside a vacancy wasn't tried, and a large one may lie lower there. Nor was it tried on the sites of the Ta or inside that, where it may lie lower. Relaxations ran to 0.015 eV/Å, looser than the program's default, on 3 k-points with a Gaussian smearing of 0.25 eV. Each energy is a single point on 22 k-points, at a smearing of 0.15 eV, with a search for lower electronic states, extrapolated to no smearing. In those the program solves a few k-points and interpolates to the rest, which isn't its default, and the search's trials take a coarser mesh. The other cells' meshes are about as dense. The other methods are such single points on r²SCAN's lowest structures, scaled to their own volume of TiSi2: PBEsol (330 eV, lengths × 0.996) and RPBE (330 eV, lengths × 1.0114). Neighbours are an element's atoms up to 1.25 times as far as its nearest. A segregation energy is a form's energy less that of the guest's lowest form in the perfect crystal, so a negative one means that the interface binds it. Whether the guest would dissolve or precipitate isn't tested.", "known_errors": "In our tests on 6 cases at interfaces, twice the area moved the lowest segregation energy by 0.04 eV on average (8% of the mean size, and at most 0.11 eV), and the change in the work of separation by 0.07 eV on average (8% of the mean size, and at most 0.18 eV). Harder searches on other potentials found a form over 0.05 eV lower, in the bulk or at the interface, in none of 20 random cases, and on the faces in 4 of 20. None of those tests had a compound wire or SiO2. An added guest in a conducting compound has many forms. ", "lab_check": "Too few measurements could be compared to pass or fail our segregation energies at interfaces. Against the only one, a loosely measured enthalpy at Al's interface with Al₂O₃, r²SCAN bound the guest too weakly, by 57% of the measured size.", "clean_interface": {"method": "r²SCAN", "surface_cells_of_wire_and_partner": [6, 15], "angle_between_their_shortest_lattice_vectors_deg": 10.7, "wire_strain_percent": 0, "partner_principal_strains_percent": [1.6, 0.2], "wire_thickness_A": 13.0, "partner_thickness_A": 9.3, "wire_atoms_in_a_full_layer": 18, "wire_atoms_added_at_the_interface": 0, "wires_outer_layers": [{"atoms": 18, "spacing_from_the_partners_first_layer_A": 2.25}], "pairs_across_the_interface": {"Si-Ta": {"shortest_A": 2.52, "within_3.37_A": {"pairs_per_nm2": 28.8, "mean_A": 2.77}}, "Ti-Ta": {"shortest_A": 2.63, "within_3.96_A": {"pairs_per_nm2": 22.9, "mean_A": 3.26}}}, "work_of_separation_J_m2": 3.99, "work_of_adhesion_against_a_perfect_face_J_m2": 3.99, "work_of_parting_one_layer_within_the_wire_J_m2": 2.99, "found_by": "learned potentials' searches over translations and the number of the wire's formula units, with the lowest forms relaxed in r²SCAN. The orientation and termination were chosen, and the interface was kept sharp."}, "in_the_perfect_crystal": [{"form": "interstitial", "r²SCAN": {"nearest_site_of_the_clean_cell_A": 1.68, "guest_to_neighbours_A": {"Si": [2.0, 2.0, 2.03, 2.03], "Ti": [2.49, 2.49, 2.62, 2.62, 3.06]}, "guest_Voronoi_volume_A3": 9.4, "largest_move_of_the_host_A": 0.32, "guest_Bader_charge_e": -2.35}}], "at_the_interface": [{"form": "interstitial, on the plane", "such_places_per_nm2": 0.85, "r²SCAN": {"nearest_site_of_the_clean_cell_A": 1.55, "guest_to_neighbours_A": {"Si": [1.97, 1.97], "Ta": [2.21, 2.24, 2.48, 2.63], "Ti": [2.41, 2.78]}, "guest_Voronoi_volume_A3": 10.2, "largest_move_of_the_host_A": 0.66, "guest_Bader_charge_e": -2.22, "segregation_energy_eV": -1.01}}, {"form": "interstitial, 0.7 Å from the plane, towards the Ta", "such_places_per_nm2": 0.85, "r²SCAN": {"nearest_site_of_the_clean_cell_A": 1.72, "guest_to_neighbours_A": {"Ta": [2.19, 2.19, 2.27, 2.3, 2.64], "Si": [2.32, 2.6], "Ti": [2.33]}, "guest_Voronoi_volume_A3": 10.8, "largest_move_of_the_host_A": 0.46, "guest_Bader_charge_e": -1.55, "segregation_energy_eV": -0.83}}, {"form": "interstitial, 1.1 Å from the plane, towards the Ta", "such_places_per_nm2": 0.85, "r²SCAN": {"nearest_site_of_the_clean_cell_A": 1.7, "guest_to_neighbours_A": {"Ta": [2.1, 2.13, 2.22, 2.24, 2.25], "Ti": [2.29]}, "guest_Voronoi_volume_A3": 10.7, "largest_move_of_the_host_A": 0.55, "guest_Bader_charge_e": -1.73, "segregation_energy_eV": -0.79}}, {"form": "interstitial, on the plane", "such_places_per_nm2": 0.85, "r²SCAN": {"nearest_site_of_the_clean_cell_A": 1.52, "guest_to_neighbours_A": {"Si": [1.94, 2.0], "Ta": [2.18, 2.28, 2.44], "Ti": [2.39, 2.71]}, "guest_Voronoi_volume_A3": 10.3, "largest_move_of_the_host_A": 0.45, "guest_Bader_charge_e": -2.2, "segregation_energy_eV": -0.77}}, {"form": "interstitial, 2.1 Å from the plane", "such_places_per_nm2": 0.85, "r²SCAN": {"nearest_site_of_the_clean_cell_A": 1.7, "guest_to_neighbours_A": {"Si": [2.01, 2.04, 2.06, 2.07], "Ti": [2.45, 2.45, 2.56, 2.67]}, "guest_Voronoi_volume_A3": 9.6, "largest_move_of_the_host_A": 0.33, "guest_Bader_charge_e": -2.28, "segregation_energy_eV": -0.75}}, {"form": "interstitial, on the plane", "such_places_per_nm2": 0.85, "r²SCAN": {"nearest_site_of_the_clean_cell_A": 1.47, "guest_to_neighbours_A": {"Si": [1.94, 2.01], "Ta": [2.2, 2.31, 2.51, 2.6], "Ti": [2.42, 2.98]}, "guest_Voronoi_volume_A3": 10.6, "largest_move_of_the_host_A": 0.54, "guest_Bader_charge_e": -2.16, "segregation_energy_eV": -0.7}}], "lowest_form": {"segregation_energy_eV": {"r²SCAN": -1.01, "PBEsol": -1.13, "RPBE": -1.04}, "agreement": "The methods agree on the sign. In r²SCAN, PBEsol and RPBE the interface binds the guest. They span 0.12 eV, or 11% of the largest."}, "cohesion": {"method": "The cell is parted between its two materials by 13 Å of vacuum, with a dipole correction, and relaxed. The change in the work of separation is the guest's energy on the faces less that in its lowest form at the interface (Rice and Wang's measure), so a positive one strengthens it and a negative one embrittles it. This is ideal brittle parting, with no plasticity, and it matters only as far as the guest gathers there. r²SCAN relaxed 7 of the potential's forms on the faces. The two materials stay joined at the cell's second interface.", "lab_check": "This sort missed its lab check, of the sign of a guest's effect on adhesion. With the guest in the lowest form that counted on either face, r²SCAN (in some cases r²SCAN+rVV10) had the right sign in 12 of 13 cases where it lowers a measured adhesion, and in 6 of 11 where it raises one (3 of 11 before we found values on oxides' faces unsound, and stopped counting them). With the guest kept on the wire's face those were 9 of 13 and 9 of 11. Most of the measurements are loose, and a bare face can be far more reactive than a real one.", "with_the_guest_on_the_face_of_the_wire": {"form": "added, 1.4 Å beneath the outermost plane of the face of TiSi2", "r²SCAN": {"guest_to_neighbours_A": {"Si": [2.05, 2.07, 2.13, 2.15], "Ti": [2.4, 2.4, 2.66, 2.77]}, "guest_Voronoi_volume_A3": 10.3, "largest_move_of_the_host_A": 0.97, "guest_Bader_charge_e": -1.89, "change_in_work_function_eV": 0.22, "segregation_energy_eV": -0.77}, "change_in_work_of_separation_eV_per_guest": {"r²SCAN": 0.24, "PBEsol": 0.52, "RPBE": 0.3}, "at_this_coverage": {"r²SCAN": {"J_m2": 0.03, "percent_of_the_clean_work": 0.8}}, "agreement": "The methods agree on the sign. In r²SCAN, PBEsol and RPBE it raises the work of this parting, which isn't the easiest. They span 0.28 eV, or 54% of the largest."}, "with_the_guest_on_the_face_of_the_other_material": {"form": "added, 0.6 Å beyond the outermost plane of the face of Ta", "r²SCAN": {"guest_to_neighbours_A": {"Ta": [2.14, 2.14, 2.3, 2.3, 2.63]}, "largest_move_of_the_host_A": 0.41, "guest_Bader_charge_e": -1.46, "change_in_work_function_eV": 0.04, "segregation_energy_eV": -1.09}, "change_in_work_of_separation_eV_per_guest": {"r²SCAN": -0.07, "PBEsol": 0.24, "RPBE": -0.03}, "at_this_coverage": {"r²SCAN": {"J_m2": -0.01, "percent_of_the_clean_work": -0.2}}, "agreement": "The methods disagree on the sign. In r²SCAN it lowers the work of separation of the interface. In PBEsol it raises the work of separation of the interface. In RPBE the value is within 0.05 eV of zero. They span 0.31 eV, or 129% of the largest."}, "notes_on_the_results": {"doubts": ["The clean TiSi2 parts more easily within itself, so this isn't where the joint would break, and its own atoms may also gain by staying on the other face."]}}, "structure": {"about": "The lowest form at the interface, relaxed in r²SCAN, in Å, from the guest outwards. The interface is normal to z.", "cell": [[7.115, 4.132, 0.0], [-7.2, 12.397, 0.0], [-0.696, -0.147, 22.299]], "atoms": "B 0.00 0.00 0.00; Si -1.38 -0.67 -1.23; Si 1.17 0.92 -1.29; Ta 0.82 1.61 1.28; Ta -0.70 -1.74 1.24; Ti 1.02 -1.82 -1.21; Ta -2.04 0.76 1.19; Ta 2.13 -0.96 1.20; Ti -1.30 2.16 -1.17; Si -0.16 -1.20 -3.35; Si 3.38 -0.46 -1.05; Ta 0.06 -0.13 3.60; Si -1.15 -3.29 -0.97; Si -0.09 1.55 -3.31; Si 1.06 3.43 -0.90; Si -3.67 0.91 -0.99; Ti 2.33 0.15 -3.30; Ta -0.63 3.91 1.22; Ti -2.53 0.19 -3.29; Ta 0.81 -4.03 1.04; Ti 3.48 2.20 -1.09; Ta -3.51 -2.19 1.50; Ta -1.38 2.35 3.53; Ta -2.77 -0.67 3.57; Ta 1.50 -2.60 3.47; Ta 2.88 0.39 3.56; Si 2.27 -2.53 -3.33; Si 2.35 -3.95 -1.28; Si -2.42 -2.55 -3.26; Si 2.20 2.92 -3.19; Ta 1.47 2.93 3.61; Ta -3.51 3.33 0.97; Ta -1.34 -3.21 3.53; Si -2.44 2.86 -3.42; Ta -4.93 0.35 1.22; Ti -0.10 -3.90 -3.37; Si -1.61 4.84 -1.01; Ta 3.65 -3.58 1.05; Ta -2.05 -4.71 1.05; Si -3.69 3.44 -1.54; Ti -0.16 4.29 -3.20; Ti -0.17 0.21 -5.45; Si 5.00 -2.45 -0.96; Si 4.63 -1.30 -3.15; Ti 0.30 -5.60 -1.25; Ta -4.20 1.82 3.48; Ta 4.37 -2.07 3.44; Si 2.19 -1.20 -5.42; Si -0.12 -2.55 -5.47; Si 2.26 1.59 -5.38; Si -4.89 1.56 -3.25; Ta -0.60 -1.67 5.84; Ta 0.78 1.36 5.91; Si -2.56 -1.22 -5.42; Si -0.23 2.95 -5.40; Ta -2.09 0.81 5.80; Si -2.53 1.55 -5.49; Ti 0.93 6.10 -1.14; Ta 2.22 -1.14 5.86; Ta 0.02 5.37 3.56; Ta -2.82 4.82 3.46; Ta 0.11 -5.61 3.44; Si 2.13 -5.41 -3.29; Ta -2.09 6.31 1.18; Ti 4.50 -4.00 -3.14; Ta 3.00 -5.01 3.48; Ta 2.23 -6.48 1.30; Ta -0.68 3.83 5.82; Si -2.58 5.66 -3.30; Ti 2.22 -3.97 -5.42; Ti 4.61 0.15 -5.37; Ta -6.38 2.86 1.35; Ta 0.84 -4.10 5.80; Ta -3.50 -2.25 5.85; Ti 3.39 -6.24 -1.17; Ta -0.61 -7.12 1.11; Ti 2.19 4.31 -5.39; Si -5.77 4.46 -0.66; Ti -2.58 4.32 -5.46; Ti -5.10 4.34 -3.30; Si -0.17 -6.65 -3.44; Ta -3.50 3.28 5.77; Si 4.65 -2.60 -5.36; Si 5.79 -4.79 -0.92; Si 1.08 -0.46 -7.51; Ta -4.95 0.22 5.86; Si -0.17 -5.35 -5.50; Si -0.32 7.04 -3.18; Ta -2.01 -4.72 5.79; Ta 3.70 -3.58 5.79; Si -1.38 0.90 -7.62; Si -0.18 5.71 -5.37; Ti 1.03 2.27 -7.49; Ta -5.65 4.30 3.51; Ti -1.34 -1.85 -7.58; Si -5.00 2.92 -5.43; Ta 5.80 -4.52 3.49; Ta 0.02 -0.09 8.20; Si 3.38 0.87 -7.47; Si 1.02 -3.29 -7.55; Si -3.70 -0.44 -7.52; Ti 3.43 -1.87 -7.50; Si -1.33 3.67 -7.59; Ta -1.50 2.31 8.11; Ta -2.83 -0.81 8.07; Ta 3.01 0.28 8.20; Ta -1.26 -3.13 8.07; Ti -3.75 2.29 -7.58; Ta -2.09 6.33 5.82; Si 4.56 -5.36 -5.39; Ta 1.62 -2.62 8.33; Ta 1.40 2.80 8.33; Si 2.26 -6.69 -5.47; Si -1.30 -4.60 -7.60; Ta 2.30 -6.56 5.74; Ta -6.40 2.70 5.77; Si 0.96 5.04 -7.50; Ta -0.60 -7.15 5.78; Ta -4.27 1.71 8.14; Si 3.47 -4.62 -7.52; Ta 4.53 -2.11 8.12; Ti 6.97 -3.98 -5.43; Si 0.98 0.89 -9.63; Ta 0.00 5.39 8.12; Ti 1.06 -6.02 -7.62; Ti 0.94 -1.83 -9.59; Si -1.29 -0.43 -9.75; Ta -2.83 4.69 8.18; Si -3.81 4.99 -7.61; Ta 0.18 -5.65 8.14; Ti -1.39 6.40 -7.55; Si 5.76 -3.27 -7.57; Ta 3.03 -5.21 8.12; Ti -1.36 2.31 -9.79; Si 3.42 -0.46 -9.62; Si 0.99 3.69 -9.57; Si -0.77 -1.52 10.22; Si -1.41 -3.26 -9.74; Si -6.09 3.68 -7.59; Ti 3.47 2.26 -9.57; Si -3.75 0.90 -9.72; Ta -5.64 4.23 7.74; Si -0.55 1.49 10.36; Si 3.42 -3.26 -9.58; Ti 1.52 0.10 10.58; Si 1.05 -4.60 -9.73; Ti -3.17 0.25 10.47; Si -3.32 -2.41 10.22; Ta 5.87 -4.49 8.19; Si -1.45 5.05 -9.72; Si 3.60 -1.29 10.38; Si -3.70 3.68 -9.80; Si -3.23 2.95 10.23; Si 1.50 -2.69 10.82; Si 1.54 2.89 10.82; Ti -0.91 -4.18 10.47; Ti -0.84 4.13 10.50; Ti 5.77 -1.88 -9.77; Ti 1.00 6.39 -9.70; Si 1.54 -5.32 10.36; Ti 3.88 -3.93 10.50; Si -5.62 1.39 10.36; Ti 3.40 -5.97 -9.71; Si 5.86 -4.62 -9.72; Si 1.00 -7.39 -9.80; Si -0.84 -6.88 10.24; Si -3.32 5.78 10.42; Si -0.84 6.82 10.43; Ti -5.64 4.23 10.35"}, "run_times": ["relaxations with the learned potential PET-MAD, which propose the guest's sites, 4 runs (96 to 168 atoms): 104 to 487 s each on 16 vCPUs (AMD EPYC).", "r²SCAN relaxation, 24 runs (96 to 169 atoms): 70 to 1,697 s each on 8 vCPUs (AMD EPYC, Intel Xeon).", "r²SCAN single point, with a search for lower electronic states, in the DFT code, 2 runs (96 to 97 atoms): 284 to 350 s each on 8 vCPUs (AMD EPYC).", "PBEsol stresses of the perfect crystal, for its lattice, in the DFT code (6 atoms): 76 s on 16 vCPUs (AMD EPYC).", "PBEsol single point, with a search for lower electronic states, in the DFT code, 2 runs (96 to 97 atoms): 130 to 220 s each on 8 vCPUs (AMD EPYC).", "RPBE stresses of the perfect crystal, for its lattice, in the DFT code (6 atoms): 59 s on 16 vCPUs (AMD EPYC).", "RPBE single point, with a search for lower electronic states, in the DFT code, 2 runs (96 to 97 atoms): 139 to 164 s each on 8 vCPUs (AMD EPYC, Intel Xeon).", "r²SCAN single point, with a search for lower electronic states, in the DFT code, 2 runs (168 atoms): 42 to 70 s each on one H200.", "r²SCAN single point, with a search for lower electronic states, in the DFT code, 6 runs (169 atoms): 700 to 1,152 s each on 16 vCPUs (AMD EPYC, Intel Xeon).", "PBEsol single point, with a search for lower electronic states, in the DFT code (169 atoms): 296 s on 16 vCPUs (Intel Xeon).", "PBEsol single point, with a search for lower electronic states, in the DFT code, 2 runs (168 atoms): 30 to 33 s each on one H200.", "RPBE single point, with a search for lower electronic states, in the DFT code (169 atoms): 1,092 s on 16 vCPUs (Intel Xeon).", "RPBE single point, with a search for lower electronic states, in the DFT code, 2 runs (168 atoms): 22 to 27 s each on one H200.", "r²SCAN single point, with a search for lower electronic states, in the DFT code, 3 runs (169 atoms): 76 to 204 s each on one H100.", "PBEsol single point, with a search for lower electronic states, in the DFT code, 3 runs (169 atoms): 32 to 33 s each on one H100.", "RPBE single point, with a search for lower electronic states, in the DFT code, 3 runs (169 atoms): 33 to 35 s each on one H100."]}